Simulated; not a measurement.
{"formula": "Cu2AuBr4", "space_group": "P-42m", "property": "band gap", "method": {"name": "HSE06, without phonons or spin–orbit coupling", "program": "dft", "known_error": "In our tests HSE06 left no gap in two magnets that are measured to have one of about 1 eV or more."}, "notes": ["The calculation keeps the crystal's symmetry, so it could miss a gap that needs orbitals or charges to order, or atoms to pair.", "The remaining notes are on the crystal's structure and ground state.", "r²SCAN binds monovalent Cu in halides too weakly against divalent Cu and the metal, by 0.3 to 0.5 eV for each Cu atom in our tests against measurement. So it makes the real CuCl, CuBr and CuI unstable, and halides with less Cu too stable.", "Without a U, r²SCAN+rVV10 can turn an insulating oxide or halide with moments into a metal.", "r²SCAN+rVV10 can give a metal moments that are too large, or that the real one lacks, and can choose the wrong order."], "caution": "The crystal's structure or ground state is in some doubt; see the notes after the results.", "values": {"band_gap_eV": 0.0, "sizes_of_the_largest_moments_within_atomic_spheres_μB": {"Cu": 0.26}}, "structure": {"cell": {"a": 5.515, "c": 5.918}, "sites": [["Cu", "2e", 0.5, 0, 0], ["Au", "1b", 0.5, 0.5, 0.5], ["Br", "4n", 0.2306, 0.2306, 0.2376]], "relaxed_in": "r²SCAN+rVV10", "starting_structure": "a calculated one from the Alexandria database"}, "ground_state": {"method": "r²SCAN+rVV10", "program": "dft", "energy_above_hull_meV_per_atom": 133, "band_gap_eV": 0.0, "band_gap_with_spin_orbit_eV": 0.0, "magnetic_order": "antiferromagnetic", "kind_of_order_is_decided_in_this_method": false}, "notes_on_the_results": {"notes": ["The remaining notes are on the crystal's structure and ground state.", "The magnetic order is undecided, since the lowest states are too close to rank with confidence."]}, "run_times": {"this_property": ["HSE06 single point with band energies (14 atoms, 75 k-points, bands at 7 k-points, spin-polarised): 6.9 min on 16 vCPUs (Intel Xeon).", "PBEsol+U single point (14 atoms, 8 k-points, spin-polarised): 8 s on 4 vCPUs (Intel Xeon).", "HSE06 single point (14 atoms, 75 k-points, spin-polarised): 2.0 min on 16 vCPUs (Intel Xeon).", "Together these used 2.4 vCPU-hours."]}}